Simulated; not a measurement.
{"material": "Hf0.5Zr0.5O2 with Y on 6.25% of the cation sites and Ta on 6.25% of the cation sites, stress-free", "series": ["Hf0.5Zr0.5O2 with 2 X on cation sites and 2 Ta on cation sites, in a cell of 32 formula units, stress-free: the element X changes", "Hf0.5Zr0.5O2 with 2 Y on cation sites and 2 X on cation sites, in a cell of 32 formula units, stress-free: the element X changes", "Hf0.5Zr0.5O2 with n Y on cation sites and n Ta on cation sites, in a cell of 32 formula units, stress-free: the number n changes", "Fluorite oxides with 2 Y on cation sites and 2 Ta on cation sites, in a cell of 32 formula units, stress-free: the host changes"], "method": "Plane-wave PAW DFT in our DFT code, with static nuclei, in a neutral periodic cell of 32 formula units, Hf14Zr14Y2Ta2O64. Structures were searched with the learned potential PET-MAD, which also proposed the steps, and relaxed on r²SCAN+rVV10's forces at the k-point (¼, ¼, ¼). Values in r²SCAN, PBEsol and LDA are each relaxed again in that functional, on its own lattice, and HSE06's are single points on the r²SCAN+rVV10 structures. Energies, gaps and charges are taken on four k-points that include Γ, after a search for lower electronic states, which also tries spin in the main method, and in the others if the gap is narrow. A gap is between the last filled and the first empty level there, a defect's included. The smooth cutoff is centred at 570 eV, or 510 eV in HSE06. The cell's edges are free and its angles held, but for the monoclinic phase's own. The polar phase's long axis is a, its polar and spacer layers alternate along b, and its polar axis is c. Space groups are those of the pure oxides. Each phase was tested for a plateau by relaxing its atoms further, towards 0.001 eV/Å, and then its cell if they moved, and any fall of over 0.5 meV per formula unit was kept. The cations are in one fixed quasi-random arrangement. Coordinations are Hoppe's effective ones, with their weighted bond lengths. The search for the tetragonal phase leans against forms in which Hf and Zr lose their eighth bond, and of two searches for a sevenfold phase, one that keeps it whole is preferred to one that half collapses. Two cells' levels are lined up by the mean electrostatic potential at their O atoms. There is no vibrational, surface or interface energy.", "known_errors": ["The checks against measurements give mean differences, for r²SCAN+rVV10 unless another method is named. Our marks were set beforehand. A value's is in brackets, and changes between compositions or stresses have to be within 50% of their size, with 80% going the right way.", "The polar phase's lattice constants, against measured ones of HfO2 with Ce, Y or Zr and of ZrO2: 0.6% off on 16 values (mark 1%). This met our marks.", "The HSE06 gap, against a film of Hf0.5Zr0.5O2: 6% too high on 1 value (mark 10%). This met our marks.", "The tetragonal phase's energy over the monoclinic's at 0 K, against the heats of that change in hot HfO2 and ZrO2: 28% too high on 2 values (mark 30%); the change is 98% off. This missed our marks.", "Whether the dopants with which one lab found a high remanent polarisation (Y, La, Sr, Ba, Nd, Sm and Er) favour polar over monoclinic HfO2, at 6.25%, more than those with a low one (Al, Ga, In, Mg, Co and Ni): 42 of 42 pairs go the right way. This met our marks. The order within either group wasn't tested.", "Which way HfO2's phases move with more Y, Sr, Ba, Mg or Ce, against experiment: 5 of 6 go the right way. This met our marks. The wrong one is Mg's.", "Other dopants weren't checked, nor the effects of vacancies or strain.", "VASP's r²SCAN+rVV10 differs by 6% on 23 energies (of 36 meV per formula unit on average).", "In undoped crystals, on 33 energies (of 47 meV per formula unit on average), the differences from the RPA are 6% for r²SCAN+rVV10, 33% for r²SCAN, 13% for PBEsol, 35% for LDA and 50% for HSE06.", "A doped cell's stress-free phases are searched twice, the second time harder. So a lower form may remain.", "Another quasi-random arrangement of the dopants changed 84 energies between phases by 24% on average, and 28 meV per formula unit at most."], "doubts": ["Some of these results are doubtful; see the notes after them."], "energy_over_the_polar_phase_meV_per_formula_unit": {"monoclinic (P2₁/c)": {"r²SCAN+rVV10": -32.4, "r²SCAN": -49.0, "PBEsol": -50.2, "LDA": -37.9, "HSE06": -59.0, "methods_agree_on_the_sign": "yes"}, "antipolar orthorhombic (Pbca)": {"r²SCAN+rVV10": -16.9, "r²SCAN": -12.9, "PBEsol": -13.9, "LDA": -16.0, "HSE06": -10.3, "methods_agree_on_the_sign": "yes"}, "tetragonal (P4₂/nmc)": {"r²SCAN+rVV10": 37.5, "r²SCAN": 38.6, "PBEsol": 36.3, "LDA": 25.1, "HSE06": 38.1, "methods_agree_on_the_sign": "yes"}, "non-polar orthorhombic (Pbcn)": {"r²SCAN+rVV10": 79.7, "r²SCAN": 38.3, "PBEsol": 77.4, "HSE06": 12.6, "methods_agree_on_the_sign": "yes among these, but there is no value in LDA"}}, "lowest_of_these": {"r²SCAN+rVV10": "monoclinic", "r²SCAN": "monoclinic", "PBEsol": "monoclinic", "LDA": "monoclinic", "HSE06": "monoclinic"}, "r²SCAN+rVV10_over_the_polar_phase_in_two_other_quasi_random_arrangements_searched_once_meV_per_formula_unit": [{"monoclinic": -36.0, "antipolar": -17.2, "Pbcn": 70.2}, {"monoclinic": -32.2, "antipolar": -16.8, "tetragonal": 43.0, "Pbcn": 68.8}], "changes": {"from": "Hf0.5Zr0.5O2, stress-free", "the monoclinic (P2₁/c) phase's energy over the polar phase's, in meV per formula unit": {"r²SCAN+rVV10": 6.5, "r²SCAN": 6.7, "PBEsol": 6.2, "LDA": 6.3, "HSE06": 6.6, "methods_agree_on_the_sign": "yes"}, "the antipolar orthorhombic (Pbca) phase's energy over the polar phase's, in meV per formula unit": {"r²SCAN+rVV10": -0.1, "r²SCAN": 0.1, "PBEsol": 0.1, "LDA": -0.1, "HSE06": 0.2, "methods_agree_on_the_sign": "too close to tell"}, "the tetragonal (P4₂/nmc) phase's energy over the polar phase's, in meV per formula unit": {"r²SCAN+rVV10": -16.4, "r²SCAN": -17.8, "PBEsol": -14.2, "LDA": -14.1, "HSE06": -16.1, "methods_agree_on_the_sign": "yes"}, "the non-polar orthorhombic (Pbcn) phase's energy over the polar phase's, in meV per formula unit": {"r²SCAN+rVV10": -8.6, "r²SCAN": -8.2, "PBEsol": -8.1, "HSE06": -6.9, "methods_agree_on_the_sign": "yes among these, but there is no value in LDA"}, "the polar phase's gap, in eV": {"r²SCAN+rVV10": -0.39, "r²SCAN": -0.38, "PBEsol": -0.34, "LDA": -0.36, "HSE06": -0.39, "methods_agree_on_the_sign": "yes"}, "the polar phase's last filled and first empty levels, in eV": {"HSE06": [0.02, -0.36]}}, "phases": {"polar orthorhombic (Pca2₁)": {"search": "PET-MAD relaxed 51 starts, of which 51 kept this phase, and r²SCAN+rVV10 refined 2.", "r²SCAN+rVV10": {"a_b_c_A": [5.255, 5.05, 5.073], "volume_per_cation_site_A3": 33.66, "by_element": {"Y": {"coordination": 6.8, "bond_A": 2.258, "bader_charge_e": 2.25}, "Hf": {"coordination": 6.7, "bond_A": 2.133, "bader_charge_e": 2.73}, "Zr": {"coordination": 6.7, "bond_A": 2.146, "bader_charge_e": 2.69}, "Ta": {"coordination": 6.6, "bond_A": 2.046, "bader_charge_e": 3.04}, "O": {"coordination": 3.4, "bond_A": 2.135, "bader_charge_e": -1.35}}, "mean_anion_shifts_from_fluorite_A": {"tetragonal_along_a": 0.353, "polar_along_c": 0.285, "antipolar_along_c": 0.28}, "rms_shift_from_the_pure_phase_A": 0.07}, "r²SCAN": {"a_b_c_A": [5.273, 5.061, 5.089]}, "PBEsol": {"a_b_c_A": [5.247, 5.044, 5.066]}, "LDA": {"a_b_c_A": [5.202, 5.007, 5.024]}, "gap_eV": {"r²SCAN+rVV10": 4.19, "r²SCAN": 4.2, "PBEsol": 3.69, "LDA": 3.69, "HSE06": 5.33}}, "monoclinic (P2₁/c)": {"search": "PET-MAD relaxed 51 starts, of which 51 kept this phase, and r²SCAN+rVV10 refined 2.", "r²SCAN+rVV10": {"a_b_c_A": [5.28, 5.119, 5.215], "angles_deg": [90.0, 90.0, 99.2], "volume_per_cation_site_A3": 34.79, "by_element": {"Y": {"coordination": 6.7, "bond_A": 2.249, "bader_charge_e": 2.24}, "Hf": {"coordination": 6.7, "bond_A": 2.128, "bader_charge_e": 2.72}, "Zr": {"coordination": 6.7, "bond_A": 2.141, "bader_charge_e": 2.68}, "Ta": {"coordination": 6.6, "bond_A": 2.046, "bader_charge_e": 3.04}, "O": {"coordination": 3.4, "bond_A": 2.133, "bader_charge_e": -1.35}}}, "r²SCAN": {"a_b_c_A": [5.321, 5.143, 5.209], "angles_deg": [90.0, 90.0, 99.4]}, "PBEsol": {"a_b_c_A": [5.289, 5.122, 5.2], "angles_deg": [90.0, 90.0, 99.6]}, "LDA": {"a_b_c_A": [5.231, 5.076, 5.169], "angles_deg": [90.0, 90.0, 99.5]}, "gap_eV": {"r²SCAN+rVV10": 4.05, "r²SCAN": 4.03, "PBEsol": 3.52, "LDA": 3.53, "HSE06": 5.14}, "last_filled_and_first_empty_levels'_shifts_from_the_polar_phase_eV": {"HSE06": [0.01, -0.17]}}, "antipolar orthorhombic (Pbca)": {"search": "PET-MAD relaxed 51 starts, of which 51 kept this phase, and r²SCAN+rVV10 refined 2.", "r²SCAN+rVV10": {"a_b_c_A": [5.242, 5.022, 5.076], "volume_per_cation_site_A3": 33.41, "by_element": {"Y": {"coordination": 6.8, "bond_A": 2.262, "bader_charge_e": 2.25}, "Hf": {"coordination": 6.8, "bond_A": 2.136, "bader_charge_e": 2.73}, "Zr": {"coordination": 6.8, "bond_A": 2.148, "bader_charge_e": 2.69}, "Ta": {"coordination": 6.8, "bond_A": 2.052, "bader_charge_e": 3.04}, "O": {"coordination": 3.4, "bond_A": 2.137, "bader_charge_e": -1.35}}}, "r²SCAN": {"a_b_c_A": [5.252, 5.036, 5.091]}, "PBEsol": {"a_b_c_A": [5.236, 5.017, 5.069]}, "LDA": {"a_b_c_A": [5.196, 4.978, 5.026]}, "gap_eV": {"r²SCAN+rVV10": 4.2, "r²SCAN": 4.19, "PBEsol": 3.68, "LDA": 3.7, "HSE06": 5.33}, "last_filled_and_first_empty_levels'_shifts_from_the_polar_phase_eV": {"HSE06": [-0.12, -0.12]}}, "tetragonal (P4₂/nmc)": {"search": "PET-MAD relaxed 51 starts, of which 51 kept this phase, and r²SCAN+rVV10 refined 4.", "r²SCAN+rVV10": {"a_b_c_A": [5.199, 5.082, 5.075], "volume_per_cation_site_A3": 33.52, "by_element": {"Y": {"coordination": 7.7, "bond_A": 2.307, "bader_charge_e": 2.26}, "Hf": {"coordination": 6.5, "bond_A": 2.133, "bader_charge_e": 2.74}, "Zr": {"coordination": 6.7, "bond_A": 2.154, "bader_charge_e": 2.7}, "Ta": {"coordination": 4.9, "bond_A": 1.957, "bader_charge_e": 3.01}, "O": {"coordination": 3.2, "bond_A": 2.137, "bader_charge_e": -1.35}}, "rms_shift_from_the_pure_phase_A": 0.13, "share_of_Hf_and_Zr_with_eight_bonds_of_those_that_vacancies_allow": 1}, "r²SCAN": {"a_b_c_A": [5.228, 5.093, 5.088]}, "PBEsol": {"a_b_c_A": [5.179, 5.077, 5.067]}, "LDA": {"a_b_c_A": [5.104, 5.041, 5.026]}, "gap_eV": {"r²SCAN+rVV10": 4.37, "r²SCAN": 4.4, "PBEsol": 3.85, "LDA": 3.76, "HSE06": 5.52}, "last_filled_and_first_empty_levels'_shifts_from_the_polar_phase_eV": {"HSE06": [-0.16, 0.04]}}, "non-polar orthorhombic (Pbcn)": {"search": "PET-MAD relaxed 51 starts, of which 51 kept this phase, and r²SCAN+rVV10 refined 2.", "r²SCAN+rVV10": {"a_b_c_A": [5.693, 4.966, 5.207], "volume_per_cation_site_A3": 36.8, "by_element": {"Y": {"coordination": 5.9, "bond_A": 2.226, "bader_charge_e": 2.26}, "Hf": {"coordination": 5.8, "bond_A": 2.08, "bader_charge_e": 2.73}, "Zr": {"coordination": 5.8, "bond_A": 2.095, "bader_charge_e": 2.7}, "Ta": {"coordination": 5.7, "bond_A": 1.986, "bader_charge_e": 3.05}, "O": {"coordination": 2.8, "bond_A": 2.084, "bader_charge_e": -1.36}}}, "r²SCAN": {"a_b_c_A": [5.741, 4.957, 5.234]}, "PBEsol": {"a_b_c_A": [5.703, 4.955, 5.205]}, "gap_eV": {"r²SCAN+rVV10": 4.69, "r²SCAN": 4.69, "PBEsol": 4.19, "HSE06": 5.84}, "last_filled_and_first_empty_levels'_shifts_from_the_polar_phase_eV": {"HSE06": [-0.36, 0.15]}}}, "r²SCAN+rVV10_structure_of_the_polar_phase": {"cell_A": [[10.511, 0.0, 0.0], [0.0, 10.101, 0.0], [0.0, 0.0, 10.146]], "fractional_positions": {"Y": "0.0127 0.0076 0.0011; 0.5135 0.5042 0.5004", "Hf": "0.0171 0.0091 0.5003; 0.9850 0.2405 0.7489; 0.0160 0.5087 0.5002; 0.9833 0.7419 0.2534; 0.2672 0.2394 0.4971; 0.2653 0.7428 0.5017; 0.4855 0.2417 0.2513; 0.4841 0.2399 0.7513; 0.5164 0.5079 0.0003; 0.4855 0.7405 0.2495; 0.7358 0.0098 0.7522; 0.7662 0.2434 0.0016; 0.7675 0.2404 0.5016; 0.7670 0.7420 0.9994", "Zr": "0.9849 0.2425 0.2520; 0.0135 0.5087 0.9998; 0.9817 0.7417 0.7497; 0.2347 0.0082 0.2488; 0.2343 0.0104 0.7488; 0.2640 0.2409 0.9972; 0.2341 0.5077 0.7508; 0.2672 0.7427 0.9977; 0.5164 0.0090 0.0008; 0.5147 0.0080 0.4973; 0.7355 0.0107 0.2495; 0.7344 0.5101 0.2500; 0.7336 0.5067 0.7500; 0.7645 0.7419 0.4995", "Ta": "0.2332 0.5102 0.2491; 0.4850 0.7408 0.7488", "O": "0.1362 0.1512 0.1301; 0.1186 0.1437 0.3769; 0.1325 0.1451 0.6232; 0.1238 0.1526 0.8700; 0.0702 0.4177 0.1882; 0.1876 0.4130 0.4224; 0.0677 0.4095 0.6785; 0.1851 0.4138 0.9329; 0.1409 0.6409 0.1299; 0.1165 0.6428 0.3744; 0.1351 0.6427 0.6236; 0.1156 0.6436 0.8763; 0.0727 0.9050 0.1918; 0.1861 0.9106 0.4363; 0.0678 0.9093 0.6793; 0.1918 0.9074 0.9251; 0.3840 0.1135 0.1251; 0.3676 0.0983 0.3746; 0.3833 0.1066 0.6244; 0.3690 0.1048 0.8750; 0.3134 0.3526 0.1854; 0.4304 0.3259 0.4258; 0.3193 0.3435 0.6742; 0.4320 0.3414 0.9298; 0.3817 0.6008 0.1278; 0.3551 0.6083 0.3688; 0.3843 0.6170 0.6328; 0.3704 0.6083 0.8742; 0.3239 0.8435 0.1729; 0.4352 0.8351 0.4306; 0.3230 0.8397 0.6832; 0.4409 0.8366 0.9213; 0.6332 0.1465 0.1250; 0.6169 0.1446 0.3745; 0.6339 0.1397 0.6261; 0.6153 0.1458 0.8762; 0.5649 0.4100 0.1805; 0.6911 0.4048 0.4251; 0.5707 0.4055 0.6924; 0.6843 0.4141 0.9366; 0.6312 0.6451 0.1222; 0.6216 0.6514 0.3712; 0.6303 0.6528 0.6328; 0.6115 0.6490 0.8731; 0.5673 0.9102 0.1822; 0.6843 0.9133 0.4345; 0.5630 0.9024 0.6874; 0.6866 0.9136 0.9333; 0.8775 0.1137 0.1307; 0.8685 0.1064 0.3778; 0.8854 0.1036 0.6260; 0.8608 0.1137 0.8710; 0.8222 0.3475 0.1761; 0.9378 0.3382 0.4343; 0.8182 0.3390 0.6794; 0.9367 0.3392 0.9304; 0.8857 0.6110 0.1250; 0.8694 0.6044 0.3758; 0.8825 0.6046 0.6239; 0.8634 0.6006 0.8761; 0.8190 0.8425 0.1779; 0.9337 0.8400 0.4306; 0.8153 0.8423 0.6800; 0.9294 0.8293 0.9246"}}, "notes_on_the_results": {"doubts": ["In LDA, the Pbcn phase relaxed to a structure nearer to the tetragonal phase. It ended 0.13 Å rms from the pure tetragonal phase, with 0 atoms over 0.7 Å from its sites, and 10% of the way to the polar phase."]}, "run_times": ["one phase's search with PET-MAD, and its r²SCAN+rVV10 relaxations in our DFT code, 20 runs (96 atoms): 153 to 768 s each on 8 vCPUs (AMD EPYC).", "tighter r²SCAN+rVV10 relaxations of the phases in our DFT code, 14 runs (96 atoms): 50 to 162 s each on 8 vCPUs (AMD EPYC, Intel Xeon).", "r²SCAN+rVV10 single points in our DFT code, with a search for lower electronic states and Bader charges (96 atoms): 1,170 s on 16 vCPUs (AMD EPYC).", "the phases, bands and saddle relaxed again in r²SCAN, in our DFT code, with steps from PET-MAD (96 atoms): 2,567 s on 8 vCPUs (AMD EPYC).", "tighter r²SCAN relaxations of the phases in our DFT code (96 atoms): 420 s on 8 vCPUs (Intel Xeon).", "r²SCAN single points in our DFT code, with a search for lower electronic states (96 atoms): 578 s on 16 vCPUs (AMD EPYC).", "the phases, bands and saddle relaxed again in PBEsol, in our DFT code, with steps from PET-MAD (96 atoms): 1,698 s on 8 vCPUs (AMD EPYC).", "tighter PBEsol relaxations of the phases in our DFT code (96 atoms): 199 s on 8 vCPUs (AMD EPYC).", "PBEsol single points in our DFT code, with a search for lower electronic states (96 atoms): 91 s on 16 vCPUs (AMD EPYC).", "the phases, bands and saddle relaxed again in LDA, in our DFT code, with steps from PET-MAD (96 atoms): 5,226 s on 8 vCPUs (AMD EPYC).", "tighter LDA relaxations of the phases in our DFT code (96 atoms): 374 s on 8 vCPUs (Intel Xeon).", "LDA single points in our DFT code, with a search for lower electronic states (96 atoms): 110 s on 16 vCPUs (AMD EPYC).", "HSE06 single points in our DFT code, with a search for lower electronic states (96 atoms): 78 s on one H200.", "r²SCAN+rVV10 single points in our DFT code, with a search for lower electronic states, 3 runs (96 atoms): 172 to 310 s each on 16 vCPUs (AMD EPYC, Intel Xeon).", "HSE06 single points in our DFT code, with a search for lower electronic states (96 atoms): 101 s on one H100."]}